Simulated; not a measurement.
{"material": "amorphous Ho₀.₉Zr₀.₁O₁.₅₅ on 4H-SiC", "family": "amorphous insulators on GaN and silicon carbide", "design": {"channel": "4H-SiC", "host": "Ho", "guest": "Zr", "share": 0.1, "nitrogen": 0}, "what": "one cell of amorphous Ho₀.₉Zr₀.₁O₁.₅₅", "formula": "Ho34Zr4O59", "method": "Quenched from the melt with the learned potential PET-MAD, which also gave the vibrations, and relaxed with its cell in r²SCAN (our DFT code). The gap with vibrations is from one snapshot, so its difference from the gap at rest is noisy. A gap is at Γ. It passes over one filled level for every 20 anions, and up to as many empty ones that are spread over fewer than ten atoms. The optical permittivity is from r²SCAN in VASP.", "check_against_measurements": {"summary": "Barriers for holes were compared with 18 photoemission values from three groups, mostly of simple oxides on GaN. A change of insulator within one group's values was 0.63 eV off, against 1.03 eV for predicting no change, but among the metal oxides alone it was hardly better than predicting no change. Barriers for electrons failed the same check (1.6 eV off, no better than no change), and oxynitrides, the interface's own dipole and the other properties are unchecked.", "properties": {"barrier for holes": {"bar": "missed, with an error in a change of 0.63 eV, where 0.5 was allowed and predicting no change gives 1.03", "least_change_taken_as_resolved": "0.65 eV"}}, "failed": {"barrier for electrons": "an error in a change of 1.63 eV, against a bar of 0.50 and 1.60 for predicting no change"}}, "known_limit": "Against 12 measured cases on GaN and SiC, ten of this method's conduction edges were within about 0.8 eV, as often high as low. MgO's was about 3 eV too low, and that of an oxide of Al and Ti 1.5 eV too high. So a change in the barrier for electrons between insulators was no better than predicting none. Where our DFT code holds a lanthanide's 4f shell in the core, it uses pslibrary's PAW files with an added f projector. That projector was set by agreement with VASP, so a repeat in VASP isn't wholly independent.", "caveats": ["The learned potential treated Ho as Y. DFT has Ho with its 4f shell in the core, so the edges leave out any 4f levels.", "By our own rule, a cell is partly crystallised if its cations' strongest Bragg peak is over half a perfect crystal's. Glassy ones have 0.15 to 0.4 of it, and some lie between.", "The hybrid's gaps of these glasses can miss those of real films by about 2 eV either way. Silica's is 9.9 eV against a measured 8.9 (Afanas'ev and Stesmans, 2000), and MgO's barriers on GaN are 2.3 eV for holes and 0.1 for electrons, against a measured 1.2 and 2.8 (Supardan and colleagues, 2019)."], "quench_ps": 14.1, "partly_crystallised": false, "density_g_cm3": 8.169, "optical_permittivity_zz": 3.812, "gap_ev": {"r2scan": 4.227, "hse06": 5.24, "dielectric_dependent_pbe0": 6.091, "dielectric_dependent_pbe0_with_vibrations": 5.974}, "cations": {"Ho": {"anions_around": 6.235, "median_bond_angstrom": 2.266}, "Zr": {"anions_around": 6.0, "median_bond_angstrom": 2.131}}, "largest_force_left_ev_angstrom": 0.029, "structure_from_learned_potential": {"lattice_angstrom": [[11.328, 0.0, 0.0], [0.0, 11.328, 0.0], [0.0, 0.0, 11.328]], "sites_fractional": [["O", 0.2583, 0.6068, 0.0601], ["Ho", 0.1755, 0.6742, 0.7678], ["O", 0.8069, 0.1707, 0.1023], ["O", 0.032, 0.9875, 0.3734], ["Ho", 0.1581, 0.0319, 0.7514], ["O", 0.0134, 0.0615, 0.614], ["O", 0.9928, 0.9524, 0.8629], ["Ho", 0.5733, 0.5481, 0.3843], ["O", 0.5071, 0.8806, 0.5429], ["O", 0.2202, 0.8534, 0.8638], ["O", 0.56, 0.4155, 0.9127], ["O", 0.6262, 0.6157, 0.6508], ["O", 0.5182, 0.6501, 0.9939], ["O", 0.0167, 0.4676, 0.0272], ["Ho", 0.4449, 0.2447, 0.8582], ["Ho", 0.8085, 0.5516, 0.6838], ["O", 0.699, 0.9682, 0.1998], ["O", 0.6882, 0.865, 0.742], ["Ho", 0.1107, 0.1606, 0.4379], ["Zr", 0.203, 0.346, 0.6558], ["O", 0.239, 0.8816, 0.1198], ["O", 0.1915, 0.6371, 0.3005], ["Ho", 0.9247, 0.2294, 0.6889], ["Ho", 0.1349, 0.3416, 0.9413], ["Ho", 0.7325, 0.3127, 0.911], ["O", 0.3248, 0.3342, 0.9822], ["O", 0.8692, 0.761, 0.6475], ["O", 0.9966, 0.7082, 0.871], ["O", 0.7869, 0.4213, 0.0555], ["O", 0.1353, 0.7309, 0.5903], ["O", 0.2479, 0.1629, 0.3031], ["O", 0.9861, 0.4903, 0.2878], ["Ho", 0.8394, 0.6405, 0.2978], ["Ho", 0.372, 0.5193, 0.9219], ["O", 0.5344, 0.3957, 0.4992], ["Zr", 0.1213, 0.5414, 0.1643], ["Ho", 0.6133, 0.1598, 0.1571], ["O", 0.6769, 0.7208, 0.3827], ["O", 0.7091, 0.1784, 0.3364], ["Ho", 0.0857, 0.5829, 0.4652], ["Ho", 0.4071, 0.0619, 0.5848], ["O", 0.7847, 0.2852, 0.5685], ["O", 0.8995, 0.5384, 0.5186], ["O", 0.233, 0.4996, 0.5702], ["O", 0.0089, 0.6951, 0.1292], ["Ho", 0.6416, 0.8243, 0.0809], ["Ho", 0.3591, 0.9564, 0.9719], ["O", 0.184, 0.4871, 0.8188], ["O", 0.0176, 0.2015, 0.0096], ["O", 0.1648, 0.3687, 0.1599], ["Ho", 0.5622, 0.7193, 0.8211], ["Ho", 0.6834, 0.7887, 0.5653], ["Ho", 0.8727, 0.3701, 0.4209], ["O", 0.3715, 0.3671, 0.7301], ["O", 0.4876, 0.8557, 0.209], ["Ho", 0.8567, 0.0551, 0.292], ["O", 0.7842, 0.9377, 0.4562], ["Ho", 0.608, 0.4968, 0.1003], ["Ho", 0.3569, 0.7066, 0.2085], ["O", 0.8177, 0.1413, 0.8355], ["Ho", 0.0938, 0.8364, 0.2692], ["O", 0.7396, 0.4744, 0.3153], ["Ho", 0.6481, 0.0324, 0.825], ["Ho", 0.0849, 0.8339, 0.9993], ["O", 0.7616, 0.6692, 0.8595], ["Ho", 0.9684, 0.8866, 0.5275], ["Ho", 0.6023, 0.9212, 0.3596], ["Zr", 0.9056, 0.0634, 0.9929], ["Ho", 0.9413, 0.3198, 0.1475], ["Ho", 0.435, 0.513, 0.6182], ["Ho", 0.3434, 0.0065, 0.2654], ["O", 0.2602, 0.1974, 0.5739], ["O", 0.7462, 0.6642, 0.1245], ["O", 0.5544, 0.1424, 0.6848], ["O", 0.4102, 0.1011, 0.11], ["Ho", 0.323, 0.7879, 0.5255], ["O", 0.5306, 0.8919, 0.923], ["O", 0.8544, 0.4021, 0.7902], ["Ho", 0.8805, 0.5928, 0.9982], ["O", 0.5993, 0.1674, 0.9525], ["O", 0.4782, 0.5657, 0.2254], ["O", 0.2627, 0.9486, 0.6171], ["O", 0.4835, 0.0756, 0.3983], ["Ho", 0.3376, 0.2819, 0.1731], ["O", 0.2724, 0.8516, 0.3564], ["O", 0.9601, 0.2241, 0.318], ["O", 0.5265, 0.3273, 0.1737], ["O", 0.0457, 0.3227, 0.5447], ["Zr", 0.8548, 0.8205, 0.8166], ["O", 0.3824, 0.6475, 0.7643], ["O", 0.4266, 0.6386, 0.4736], ["Ho", 0.6186, 0.2279, 0.4974], ["O", 0.7762, 0.9202, 0.9542], ["O", 0.1076, 0.2404, 0.7753], ["O", 0.3305, 0.0873, 0.8345], ["O", 0.9797, 0.744, 0.3903], ["O", 0.9776, 0.958, 0.1225]]}, "structure_after_r2scan": {"lattice_angstrom": [[11.077, 0.002, -0.233], [0.002, 11.138, -0.615], [-0.233, -0.615, 11.434]], "sites_fractional": [["O", 0.2545, 0.5914, 0.0515], ["Ho", 0.1776, 0.6651, 0.76], ["O", 0.8082, 0.1845, 0.0962], ["O", 0.0004, 0.993, 0.3699], ["Ho", 0.1636, 0.9975, 0.7451], ["O", 0.9987, 0.0222, 0.6292], ["O", 0.995, 0.9411, 0.8631], ["Ho", 0.5576, 0.4693, 0.3595], ["O", 0.5064, 0.8651, 0.4964], ["O", 0.2178, 0.8414, 0.8688], ["O", 0.5571, 0.4104, 0.9197], ["O", 0.6164, 0.5774, 0.6666], ["O", 0.4985, 0.6596, 0.0012], ["O", 0.0177, 0.4697, 0.0379], ["Ho", 0.4382, 0.2307, 0.8487], ["Ho", 0.8028, 0.5102, 0.6871], ["O", 0.6933, 0.9968, 0.1951], ["O", 0.6553, 0.8379, 0.7201], ["Ho", 0.1239, 0.1471, 0.4204], ["Zr", 0.19, 0.3362, 0.6552], ["O", 0.2444, 0.8802, 0.1281], ["O", 0.2248, 0.6752, 0.3028], ["Ho", 0.9245, 0.1959, 0.6805], ["Ho", 0.1264, 0.342, 0.9333], ["Ho", 0.7345, 0.3069, 0.9257], ["O", 0.3176, 0.3307, 0.9783], ["O", 0.8559, 0.7619, 0.633], ["O", 0.9914, 0.6969, 0.8665], ["O", 0.7829, 0.4319, 0.0815], ["O", 0.1666, 0.7204, 0.5906], ["O", 0.2512, 0.1741, 0.2896], ["O", 0.981, 0.5012, 0.2978], ["Ho", 0.8372, 0.6467, 0.2959], ["Ho", 0.3675, 0.5034, 0.9047], ["O", 0.5137, 0.3552, 0.4908], ["Zr", 0.1299, 0.5587, 0.1696], ["Ho", 0.6142, 0.1779, 0.1523], ["O", 0.7423, 0.7879, 0.4032], ["O", 0.7216, 0.2497, 0.335], ["Ho", 0.0865, 0.5834, 0.4695], ["Ho", 0.4058, 0.048, 0.5639], ["O", 0.7853, 0.3203, 0.594], ["O", 0.9487, 0.5193, 0.5671], ["O", 0.2295, 0.4703, 0.5557], ["O", 0.0154, 0.7049, 0.1321], ["Ho", 0.6517, 0.8418, 0.0696], ["Ho", 0.3582, 0.9562, 0.9755], ["O", 0.173, 0.4745, 0.8074], ["O", 0.026, 0.206, 0.0115], ["O", 0.1673, 0.3858, 0.1777], ["Ho", 0.5567, 0.7079, 0.8185], ["Ho", 0.6377, 0.7244, 0.5452], ["Ho", 0.879, 0.3715, 0.435], ["O", 0.3691, 0.3613, 0.7346], ["O", 0.4967, 0.8678, 0.1971], ["Ho", 0.8567, 0.0846, 0.2787], ["O", 0.7666, 0.0411, 0.4535], ["Ho", 0.605, 0.5225, 0.0898], ["Ho", 0.3803, 0.7111, 0.1655], ["O", 0.8124, 0.1369, 0.8291], ["Ho", 0.1002, 0.8475, 0.2806], ["O", 0.7389, 0.5281, 0.4001], ["Ho", 0.6395, 0.0172, 0.818], ["Ho", 0.0818, 0.832, 0.0029], ["O", 0.7521, 0.6716, 0.8623], ["Ho", 0.9022, 0.8951, 0.5023], ["Ho", 0.6177, 0.9266, 0.3577], ["Zr", 0.9104, 0.0654, 0.9833], ["Ho", 0.9533, 0.3325, 0.1552], ["Ho", 0.432, 0.4896, 0.6104], ["Ho", 0.3569, 0.0157, 0.2632], ["O", 0.255, 0.175, 0.5754], ["O", 0.7456, 0.6781, 0.122], ["O", 0.5432, 0.1286, 0.6903], ["O", 0.42, 0.1067, 0.1146], ["Ho", 0.324, 0.7763, 0.4936], ["O", 0.5289, 0.8915, 0.9213], ["O", 0.8512, 0.4235, 0.8383], ["Ho", 0.8782, 0.5863, 0.9868], ["O", 0.5932, 0.166, 0.9532], ["O", 0.5095, 0.5997, 0.2369], ["O", 0.3057, 0.9192, 0.6399], ["O", 0.4998, 0.0834, 0.3972], ["Ho", 0.3305, 0.2833, 0.1629], ["O", 0.2555, 0.9314, 0.393], ["O", 0.9766, 0.2384, 0.313], ["O", 0.5183, 0.3527, 0.1897], ["O", 0.0334, 0.2817, 0.5469], ["Zr", 0.8521, 0.807, 0.8021], ["O", 0.377, 0.627, 0.766], ["O", 0.462, 0.6198, 0.483], ["Ho", 0.6388, 0.2093, 0.4977], ["O", 0.7721, 0.9261, 0.9395], ["O", 0.0979, 0.2287, 0.7693], ["O", 0.3112, 0.0838, 0.8588], ["O", 0.9903, 0.7462, 0.3916], ["O", 0.9761, 0.9704, 0.1156]]}, "run_times": ["r²SCAN and HSE06 on the channel's crystal in our DFT code (8 atoms): 8 s on 16 vCPUs (Intel Xeon).", "melt, quench and vibrations of the glass with PET-MAD, 6 runs (97 atoms): 1,484 to 1,736 s each on 4 vCPUs (AMD EPYC).", "r²SCAN relaxation of the glass in our DFT code, 6 runs (97 atoms): 338 to 643 s each on 16 vCPUs (AMD EPYC, Intel Xeon).", "levels of the glass in our DFT code, once with HSE06 and twice with dielectric-dependent PBE0, 6 runs (97 atoms): 226 to 425 s each on 16 vCPUs (AMD EPYC, Intel Xeon).", "melt and quench of the insulator on the channel with PET-MAD, 10 runs (272 atoms): 671 to 1,407 s each on 16 vCPUs (AMD EPYC, Intel Xeon).", "r²SCAN relaxation of the stack in our DFT code, 10 runs (368 atoms): 283 to 632 s each on 16 vCPUs (AMD EPYC, Intel Xeon)."]}